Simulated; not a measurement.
{"formula": "SrBePaN3", "space_group": "P2_1/m", "property": "orbital make-up of the electronic states", "method": {"name": "r²SCAN, with Löwdin's projections of the states", "program": "our DFT code", "known_error": "In our tests on 61 crystals, our DFT code and VASP agreed within 0.05 eV on a centre and 1 point on a share nine times in ten, but another choice of orbitals often changes a share by 10 to 60% of itself, and typically moves a centre by 0.1 eV, or by 0.3 for an early metal's d and 0.7 for a metal's p."}, "notes": ["Our DFT code projects the states on free atoms' orbitals, made orthogonal by Löwdin's method, and our own script averages over energy, so counts and shares are approximate.", "A shell's centre is the mean energy of the middle 80% of its filled states, over all its element's atoms, and its marks are the means around their 10% and 90% points. Its count includes its share of the bonds, so a formally empty shell has one too.", "What a shell has below the lowest energy that is counted, as in the 2s bands of N, O and F, is left out, so its count can be short.", "Energies are from the valence-band top, and states are counted down to −12 eV. A shell may have gaps between its marks, so its centre is a mean and needn't be a level. Weight in a distant band can pull a mark far out, and the centre too.", "In reality the 5f states of Pa are much changed by spin–orbit coupling and by correlation, which are left out, so their figures are only a rough guide.", "The shares of the highest filled and the lowest empty state are means over any states that are degenerate with them. Those within 0.3 eV can differ, since a flatter band nearby can outweigh that state.", "The rest of the states lies in shells that aren't named, such as most elements' outer s, or in no orbital, as between the atoms. Most metals' empty p shells aren't projected on, so their neighbours' counts and shares take in part of that weight.", "The empty d shell of Sr is projected on for the shares, and not for the counts.", "The d shells of Sr and Pa are wide enough to take in part of the neighbours' states, so their weight in the filled states can be too high.", "The remaining notes are on the crystal's structure and ground state.", "Few compounds of Pa have been made, so a missing competing phase is likelier than usual.", "The gap in r²SCAN is typically 20 to 30% too narrow, by our tests.", "With spin–orbit coupling a gap in r²SCAN is usually too narrow, so it needn't be nearer the real one than the gap without."], "values": {"filled_shells": {"Pa 6d": {"electrons_per_atom": 2.0, "centre_eV": -2.7, "lower_mark_eV": -5.6, "upper_mark_eV": -1.0}, "Pa 5f": {"electrons_per_atom": 1.6, "centre_eV": -1.36, "lower_mark_eV": -4.1, "upper_mark_eV": -0.4}, "N 2p": {"electrons_per_atom": 4.1, "centre_eV": -1.9, "lower_mark_eV": -3.8, "upper_mark_eV": -0.5}}, "shares_within_0.3_eV_of_the_valence_band_top_percent": {"N 2p": 75, "Pa 5f": 12, "Sr 4d": 4, "Pa 6d": 2, "the rest": 7}, "shares_within_0.3_eV_of_the_conduction_band_bottom_percent": {"Pa 5f": 75, "Sr 4d": 11, "Pa 6d": 5, "N 2p": 3, "the rest": 6}, "shares_of_the_highest_filled_state_percent": {"N 2p": 73, "Pa 5f": 14, "Pa 6d": 1, "Sr 4d": 1, "the rest": 11}, "shares_of_the_lowest_empty_state_percent": {"Pa 5f": 77, "Sr 4d": 15, "N 2p": 2, "Pa 6d": 1, "the rest": 5}}, "structure": {"cell": {"a": 7.098, "b": 3.468, "c": 7.391, "beta": 102.24}, "sites": [["Sr", "2e", 0.226, 0.25, 0.1798], ["Be", "2e", 0.5986, 0.25, 0.0671], ["Pa", "2e", 0.1821, 0.25, 0.6645], ["N", "2e", 0.4808, 0.25, 0.847], ["N", "2e", 0.8415, 0.25, 0.1386], ["N", "2e", 0.853, 0.25, 0.5498]], "relaxed_in": "r²SCAN", "starting_structure": "a calculated one from the Alexandria database"}, "ground_state": {"method": "r²SCAN", "program": "our DFT code", "energy_above_hull_meV_per_atom": 46, "magnetic_order": "none"}, "run_times": {"this_property": ["Our DFT code, r²SCAN single point with density of states, 2 runs (12 atoms, 112 k-points, 1,024-point k-mesh for the density of states): 13 to 42 s each on 16 vCPUs.", "Of these, the runs added for the analysis of the shells (methods run: r²SCAN) used 3.5 vCPU-minutes.", "Of these, the runs added for the analysis of the band edges (methods run: r²SCAN) used 11 vCPU-minutes.", "A calculation may also rest on runs that weren't added for it."]}}